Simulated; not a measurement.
{"formula": "TiAl", "space_group": "P4/mmm", "property": "the elastic constants, and the bulk, shear and Young's moduli", "method": {"name": "small strains, starting from the crystal as relaxed in r²SCAN+D4", "program": "our DFT code", "run_in": "r²SCAN+D4", "as_run": ["Our DFT code strained the relaxed crystal, in r²SCAN+D4."], "in_general": "The cell is strained slightly along each independent direction, its atoms are relaxed, and the elastic constants are read from the stresses, in the ground state's own method and magnetic order. The moduli are Hill's means for a dense polycrystal at 0 K. They say how a perfect crystal gives at first, and nothing of when it yields or breaks. Our DFT code, VASP or ABINIT gives the forces and stresses, and our own scripts fit the constants to them. Outside our DFT code they also relax the atoms, and they correct VASP's stress for its cutoff."}, "notes": ["Our DFT code strained the relaxed crystal, in r²SCAN+D4."], "values": {"bulk_modulus_in_GPa": 117, "shear_modulus_in_GPa": 78, "Young's_modulus_in_GPa": 191}, "structure": {"cell": {"a": 2.804, "c": 4.06}, "sites": [["Ti", "1a", 0, 0, 0], ["Al", "1d", 0.5, 0.5, 0.5]], "relaxed_in": "r²SCAN+D4", "starting_structure": "a calculated one from the Materials Project"}, "notes_on_the_results": {"notes": ["Elastic constants in GPa (atoms relaxed under strains of about 2%, x along a and y in the plane of a and b): C₁₁ = 211, C₁₂ = 63.6, C₁₃ = 83.8, C₃₃ = 172, C₄₄ = 126, C₆₆ = 49.7.", "A polycrystal, by Hill's mean: bulk modulus 117 GPa, shear modulus 77.6 GPa, Young's modulus 191 GPa, Poisson's ratio 0.23.", "A scan of these strained cells with the program dftd4 found no sharp step in D4."]}, "run_times": {"this_calculation": ["Our DFT code, r²SCAN+D4 relaxation in a fixed cell for the elastic constants, 5 runs (4 atoms, 19×19×19 k-mesh, spin-polarised, 1 step): 33 to 47 s each on 16 vCPUs, summing to 3.2 min.", "dftd4, D4 dispersion coefficients under strain (4 atoms): 1 s on 4 vCPUs (AMD EPYC).", "Together these used 52 vCPU-minutes."]}}